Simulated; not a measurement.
{"formula": "Tl3VS4", "space_group": "I-43m", "property": "the gap's shift by zero-point motion and by warming, and its slope", "method": {"name": "the gap with temperature, starting from the crystal as relaxed in r²SCAN+rVV10", "program": "VASP 6.6.1; our DFT code; the learned potential PET-OMAD; the learned potential PET-MAD", "settings": {"functional": "r2SCAN"}, "run_in": "r²SCAN", "in_general": "Second-order perturbation theory (Allen, Heine and Cardona, non-adiabatic) shifts the ground state's band edges by PBEsol's or r²SCAN's harmonic phonons, corrected for long polar waves. Thermal expansion comes from a learned potential, which relaxes the crystal itself, and its effect from the ground state's method. Anharmonicity, spin–orbit coupling and excitons are omitted. PBE's zero-point shifts mostly lie within 25% of measured ones (Miglio and others, 2020), and slopes are usually too gentle. A run that names no functional takes r²SCAN where the tool allows that for the crystal, and otherwise PBEsol. In our tests on 15 crystals, r²SCAN's zero-point shifts were 40% over measured ones at the median. PBEsol's shifts are ABINIT's or Quantum ESPRESSO 7.5's, with our own pseudopotentials. r²SCAN's are VASP's, from displaced supercells. Our scripts join the sums and work out α, the expansion, supercells' force constants and, outside ABINIT, the longest waves."}, "structure": {"cell": {"a": 7.503}, "sites": [["Tl", "6b", 0, 0.5, 0.5], ["V", "2a", 0, 0, 0], ["S", "8c", 0.1657, 0.1657, 0.1657]], "relaxed_in": "r²SCAN+rVV10", "starting_structure": "a measured one from the Crystallography Open Database"}, "values": {"zero-point_shift_of_the_gap_with_r²SCAN's_phonons_in_meV": null, "shift_of_the_gap_at_300_K_from_the_static_crystal's_with_r²SCAN's_phonons_in_meV": null, "change_of_the_gap_with_temperature_near_300_K_with_r²SCAN's_phonons_in_meV/K": null, "change_of_the_gap_with_temperature_near_300_K_at_a_fixed_lattice_with_r²SCAN's_phonons_in_meV/K": null, "zero-point_shift_of_the_gap_at_a_fixed_lattice_with_r²SCAN's_phonons_in_meV": null, "shift_of_the_gap_at_300_K_at_a_fixed_lattice_with_r²SCAN's_phonons_in_meV": null, "band_gap_at_300_K_with_r²SCAN's_phonons_in_eV": null, "Fröhlich_coupling_α_of_the_more_strongly_coupled_carrier_with_r²SCAN's_phonons": null}, "notes_on_the_results": {"notes": ["The gap with temperature, by the non-adiabatic theory of Allen, Heine and Cardona in VASP, with r²SCAN's electrons and harmonic phonons in the ground state's own cell: no result. In r²SCAN it has a phonon of next to no energy away from Γ, so there are no harmonic vibrations to average over. So soft a mode depends on the functional and the meshes, and needn't mean that the crystal distorts. That phonon's wave vector is (1, 0, 0), in the reciprocal axes of the printed cell."]}, "run_times": {"this_calculation": ["Our DFT code, r²SCAN single point (8 atoms, 5×5×5 k-mesh): 4 s on 4 vCPUs (AMD EPYC).", "Our DFT code, r²SCAN DFPT permittivity and Born charges with their ground state (8 atoms, 5×5×5 k-mesh, 5×5×5 k-mesh for the density and further k-points of its own for the field's response): 11 s on 4 vCPUs (AMD EPYC).", "The learned potential PET-OMAD, relaxation, and quasi-harmonic phonons in supercells (8-atom unit cell): 52 s on 4 vCPUs (AMD EPYC).", "The learned potential PET-MAD, relaxation, and quasi-harmonic phonons in supercells (8-atom unit cell): 1.7 min on 4 vCPUs (AMD EPYC)."]}}